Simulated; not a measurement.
{"material": "amorphous P₀.₅Ti₀.₅O₁.₉₃N₀.₂₁ on GaN", "family": "amorphous insulators on GaN and silicon carbide", "design": {"channel": "GaN", "host": "Ti", "guest": "P", "share": 0.5, "nitrogen": 0.1}, "what": "one periodic stack of amorphous P₀.₅Ti₀.₅O₁.₉₃N₀.₂₁ and GaN(0001), with two interfaces", "formula": "Ga120Ti18H18N128O78P18", "method": "Quenched from the melt with the learned potential PET-MAD, and partly relaxed in r²SCAN with the channel's inner planes held. The barriers use this stack's line-up, HSE06 edges for the channel, and dielectric-dependent PBE0 edges for the vibrating glass. The channel is two mirrored halves, whose backs are capped with hydrogen and face each other across a gap.", "check_against_measurements": {"summary": "Barriers for holes were compared with 18 photoemission values from three groups, mostly of simple oxides on GaN. A change of insulator within one group's values was 0.63 eV off, against 1.03 eV for predicting no change, but among the metal oxides alone it was hardly better than predicting no change. Barriers for electrons failed the same check (1.6 eV off, no better than no change), and oxynitrides, the interface's own dipole and the other properties are unchecked.", "properties": {"barrier for holes": {"bar": "missed, with an error in a change of 0.63 eV, where 0.5 was allowed and predicting no change gives 1.03", "least_change_taken_as_resolved": "0.65 eV"}}, "failed": {"barrier for electrons": "an error in a change of 1.63 eV, against a bar of 0.50 and 1.60 for predicting no change"}}, "known_limit": "Against 12 measured cases on GaN and SiC, ten of this method's conduction edges were within about 0.8 eV, as often high as low. MgO's was about 3 eV too low, and that of an oxide of Al and Ti 1.5 eV too high. So a change in the barrier for electrons between insulators was no better than predicting none.", "caveats": ["By our own rule, a cell is partly crystallised if its cations' strongest Bragg peak is over half a perfect crystal's. Glassy ones have 0.15 to 0.4 of it, and some lie between.", "The hybrid's gaps of these glasses can miss those of real films by about 2 eV either way. Silica's is 9.9 eV against a measured 8.9 (Afanas'ev and Stesmans, 2000), and MgO's barriers on GaN are 2.3 eV for holes and 0.1 for electrons, against a measured 1.2 and 2.8 (Supardan and colleagues, 2019)."], "against_photoemission": "This very pair wasn't compared. In the check's TiO₂ on GaN, the insulator's conduction edge over the channel's valence edge is 0.53 eV above one group's measured value, and the barrier for holes is 0.34 eV above one group's measured value. Nitrogen moves the valence edge, and this design may miss by another amount.", "quench_ps": 13.8, "partly_crystallised": false, "strongest_bragg_peak_of_the_cations": 0.191, "barriers_ev": {"electrons": 1.59, "holes": 0.799}, "r2scan_gap_at_one_k_point_ev": 2.019, "largest_force_left_ev_angstrom": 0.444, "structure_from_learned_potential": {"lattice_angstrom": [[9.567, 5.524, 0.0], [-9.567, 5.524, 0.0], [0.0, 0.0, 47.921]], "sites_fractional": [["Ga", 0.9908, 0.4917, 0.5872], ["Ga", 0.1664, 0.8317, 0.5834], ["Ga", 0.0061, 0.0046, 0.5867], ["Ga", 0.1651, 0.3321, 0.5835], ["Ga", 0.3249, 0.6627, 0.5849], ["Ga", 0.3335, 0.1619, 0.5856], ["Ga", 0.4969, 0.5029, 0.5853], ["Ga", 0.6688, 0.8398, 0.5855], ["Ga", 0.4931, 0.997, 0.5786], ["Ga", 0.6652, 0.3346, 0.5862], ["Ga", 0.8411, 0.6717, 0.5856], ["Ga", 0.8272, 0.1621, 0.5885], ["N", 0.1564, 0.658, 0.5725], ["N", 0.3305, 0.9999, 0.5688], ["N", 0.1724, 0.1695, 0.5718], ["N", 0.3321, 0.5009, 0.5706], ["N", 0.4946, 0.8289, 0.572], ["N", 0.4989, 0.3351, 0.5738], ["N", 0.669, 0.6703, 0.5743], ["N", 0.8382, 0.0043, 0.5727], ["N", 0.6633, 0.1649, 0.5724], ["N", 0.8304, 0.5003, 0.5722], ["N", 0.004, 0.8391, 0.5713], ["N", 0.9937, 0.327, 0.5729], ["Ga", 0.1646, 0.6646, 0.5314], ["Ga", 0.3318, 0.0004, 0.5292], ["Ga", 0.1674, 0.1666, 0.5312], ["Ga", 0.3331, 0.4998, 0.5306], ["Ga", 0.4992, 0.8311, 0.5306], ["Ga", 0.4998, 0.3333, 0.5319], ["Ga", 0.6675, 0.6672, 0.5319], ["Ga", 0.8353, 0.0019, 0.5318], ["Ga", 0.6684, 0.1681, 0.531], ["Ga", 0.8337, 0.5005, 0.5316], ["Ga", 0.0006, 0.8347, 0.531], ["Ga", 0.9987, 0.3325, 0.5318], ["N", 0.0, 0.5, 0.5179], ["N", 0.1667, 0.8333, 0.5179], ["N", 0.0, 0.0, 0.5179], ["N", 0.1667, 0.3333, 0.5179], ["N", 0.3333, 0.6667, 0.5179], ["N", 0.3333, 0.1667, 0.5179], ["N", 0.5, 0.5, 0.5179], ["N", 0.6667, 0.8333, 0.5179], ["N", 0.5, 0.0, 0.5179], ["N", 0.6667, 0.3333, 0.5179], ["N", 0.8333, 0.6667, 0.5179], ["N", 0.8333, 0.1667, 0.5179], ["Ga", 0.0, 0.5, 0.4771], ["Ga", 0.1667, 0.8333, 0.4771], ["Ga", 0.0, 0.0, 0.4771], ["Ga", 0.1667, 0.3333, 0.4771], ["Ga", 0.3333, 0.6667, 0.4771], ["Ga", 0.3333, 0.1667, 0.4771], ["Ga", 0.5, 0.5, 0.4771], ["Ga", 0.6667, 0.8333, 0.4771], ["Ga", 0.5, 0.0, 0.4771], ["Ga", 0.6667, 0.3333, 0.4771], ["Ga", 0.8333, 0.6667, 0.4771], ["Ga", 0.8333, 0.1667, 0.4771], ["N", 0.1667, 0.6667, 0.4637], ["N", 0.3333, 1.0, 0.4637], ["N", 0.1667, 0.1667, 0.4637], ["N", 0.3333, 0.5, 0.4637], ["N", 0.5, 0.8333, 0.4637], ["N", 0.5, 0.3333, 0.4637], ["N", 0.6667, 0.6667, 0.4637], ["N", 0.8333, 1.0, 0.4637], ["N", 0.6667, 0.1667, 0.4637], ["N", 0.8333, 0.5, 0.4637], ["N", 0.0, 0.8333, 0.4637], ["N", 1.0, 0.3333, 0.4637], ["Ga", 0.1667, 0.6667, 0.4229], ["Ga", 0.3333, 1.0, 0.4229], ["Ga", 0.1667, 0.1667, 0.4229], ["Ga", 0.3333, 0.5, 0.4229], ["Ga", 0.5, 0.8333, 0.4229], ["Ga", 0.5, 0.3333, 0.4229], ["Ga", 0.6667, 0.6667, 0.4229], ["Ga", 0.8333, 1.0, 0.4229], ["Ga", 0.6667, 0.1667, 0.4229], ["Ga", 0.8333, 0.5, 0.4229], ["Ga", 0.0, 0.8333, 0.4229], ["Ga", 1.0, 0.3333, 0.4229], ["N", 0.0, 0.5, 0.4096], ["N", 0.1667, 0.8333, 0.4096], ["N", 0.0, 0.0, 0.4096], ["N", 0.1667, 0.3333, 0.4096], ["N", 0.3333, 0.6667, 0.4096], ["N", 0.3333, 0.1667, 0.4096], ["N", 0.5, 0.5, 0.4096], ["N", 0.6667, 0.8333, 0.4096], ["N", 0.5, 0.0, 0.4096], ["N", 0.6667, 0.3333, 0.4096], ["N", 0.8333, 0.6667, 0.4096], ["N", 0.8333, 0.1667, 0.4096], ["Ga", 0.0, 0.5, 0.3687], ["Ga", 0.1667, 0.8333, 0.3687], ["Ga", 0.0, 0.0, 0.3687], ["Ga", 0.1667, 0.3333, 0.3687], ["Ga", 0.3333, 0.6667, 0.3687], ["Ga", 0.3333, 0.1667, 0.3687], ["Ga", 0.5, 0.5, 0.3687], ["Ga", 0.6667, 0.8333, 0.3687], ["Ga", 0.5, 0.0, 0.3687], ["Ga", 0.6667, 0.3333, 0.3687], ["Ga", 0.8333, 0.6667, 0.3687], ["Ga", 0.8333, 0.1667, 0.3687], ["N", 0.1667, 0.6667, 0.3554], ["N", 0.3333, 1.0, 0.3554], ["N", 0.1667, 0.1667, 0.3554], ["N", 0.3333, 0.5, 0.3554], ["N", 0.5, 0.8333, 0.3554], ["N", 0.5, 0.3333, 0.3554], ["N", 0.6667, 0.6667, 0.3554], ["N", 0.8333, 1.0, 0.3554], ["N", 0.6667, 0.1667, 0.3554], ["N", 0.8333, 0.5, 0.3554], ["N", 0.0, 0.8333, 0.3554], ["N", 1.0, 0.3333, 0.3554], ["H", 0.3333, 1.0, 0.3341], ["H", 0.1667, 0.1667, 0.3341], ["H", 0.3333, 0.5, 0.3341], ["H", 0.5, 0.8333, 0.3341], ["H", 0.6667, 0.6667, 0.3341], ["H", 0.6667, 0.1667, 0.3341], ["H", 0.8333, 0.5, 0.3341], ["H", 0.0, 0.8333, 0.3341], ["H", 1.0, 0.3333, 0.3341], ["Ga", 0.9899, 0.4979, 0.9982], ["Ga", 0.1658, 0.834, 0.0016], ["Ga", 0.9989, 0.9988, 0.0014], ["Ga", 0.1734, 0.333, 0.9979], ["Ga", 0.3236, 0.6604, 0.9973], ["Ga", 0.3331, 0.1659, 0.0018], ["Ga", 0.4992, 0.4999, 0.0041], ["Ga", 0.6575, 0.8324, 0.0008], ["Ga", 0.4971, 0.0013, 0.0012], ["Ga", 0.665, 0.3335, 0.0064], ["Ga", 0.8304, 0.6744, 0.0005], ["Ga", 0.8298, 0.1641, 0.9978], ["N", 0.1593, 0.661, 0.0121], ["N", 0.3316, 0.0002, 0.0147], ["N", 0.1652, 0.1662, 0.0134], ["N", 0.3295, 0.501, 0.0133], ["N", 0.4859, 0.8284, 0.0131], ["N", 0.4971, 0.3324, 0.0165], ["N", 0.6635, 0.67, 0.0143], ["N", 0.8303, 0.9987, 0.013], ["N", 0.6674, 0.1635, 0.0149], ["N", 0.8307, 0.5067, 0.0141], ["N", 0.9994, 0.8334, 0.0144], ["N", 0.0014, 0.3328, 0.01], ["Ga", 0.1662, 0.6655, 0.0534], ["Ga", 0.3334, 0.0003, 0.0548], ["Ga", 0.1666, 0.167, 0.0542], ["Ga", 0.3317, 0.5004, 0.0541], ["Ga", 0.4971, 0.832, 0.054], ["Ga", 0.499, 0.3329, 0.0561], ["Ga", 0.667, 0.6676, 0.0548], ["Ga", 0.8329, 0.0002, 0.0539], ["Ga", 0.6672, 0.1647, 0.055], ["Ga", 0.8346, 0.5024, 0.0548], ["Ga", 0.0001, 0.8334, 0.0547], ["Ga", 0.0004, 0.3331, 0.0527], ["N", 0.0, 0.5, 0.0676], ["N", 0.1667, 0.8333, 0.0676], ["N", 0.0, 0.0, 0.0676], ["N", 0.1667, 0.3333, 0.0676], ["N", 0.3333, 0.6667, 0.0676], ["N", 0.3333, 0.1667, 0.0676], ["N", 0.5, 0.5, 0.0676], ["N", 0.6667, 0.8333, 0.0676], ["N", 0.5, 0.0, 0.0676], ["N", 0.6667, 0.3333, 0.0676], ["N", 0.8333, 0.6667, 0.0676], ["N", 0.8333, 0.1667, 0.0676], ["Ga", 0.0, 0.5, 0.1084], ["Ga", 0.1667, 0.8333, 0.1084], ["Ga", 0.0, 0.0, 0.1084], ["Ga", 0.1667, 0.3333, 0.1084], ["Ga", 0.3333, 0.6667, 0.1084], ["Ga", 0.3333, 0.1667, 0.1084], ["Ga", 0.5, 0.5, 0.1084], ["Ga", 0.6667, 0.8333, 0.1084], ["Ga", 0.5, 0.0, 0.1084], ["Ga", 0.6667, 0.3333, 0.1084], ["Ga", 0.8333, 0.6667, 0.1084], ["Ga", 0.8333, 0.1667, 0.1084], ["N", 0.1667, 0.6667, 0.1218], ["N", 0.3333, 1.0, 0.1218], ["N", 0.1667, 0.1667, 0.1218], ["N", 0.3333, 0.5, 0.1218], ["N", 0.5, 0.8333, 0.1218], ["N", 0.5, 0.3333, 0.1218], ["N", 0.6667, 0.6667, 0.1218], ["N", 0.8333, 1.0, 0.1218], ["N", 0.6667, 0.1667, 0.1218], ["N", 0.8333, 0.5, 0.1218], ["N", 0.0, 0.8333, 0.1218], ["N", 1.0, 0.3333, 0.1218], ["Ga", 0.1667, 0.6667, 0.1626], ["Ga", 0.3333, 1.0, 0.1626], ["Ga", 0.1667, 0.1667, 0.1626], ["Ga", 0.3333, 0.5, 0.1626], ["Ga", 0.5, 0.8333, 0.1626], ["Ga", 0.5, 0.3333, 0.1626], ["Ga", 0.6667, 0.6667, 0.1626], ["Ga", 0.8333, 1.0, 0.1626], ["Ga", 0.6667, 0.1667, 0.1626], ["Ga", 0.8333, 0.5, 0.1626], ["Ga", 0.0, 0.8333, 0.1626], ["Ga", 1.0, 0.3333, 0.1626], ["N", 0.0, 0.5, 0.1759], ["N", 0.1667, 0.8333, 0.1759], ["N", 0.0, 0.0, 0.1759], ["N", 0.1667, 0.3333, 0.1759], ["N", 0.3333, 0.6667, 0.1759], ["N", 0.3333, 0.1667, 0.1759], ["N", 0.5, 0.5, 0.1759], ["N", 0.6667, 0.8333, 0.1759], ["N", 0.5, 0.0, 0.1759], ["N", 0.6667, 0.3333, 0.1759], ["N", 0.8333, 0.6667, 0.1759], ["N", 0.8333, 0.1667, 0.1759], ["Ga", 0.0, 0.5, 0.2168], ["Ga", 0.1667, 0.8333, 0.2168], ["Ga", 0.0, 0.0, 0.2168], ["Ga", 0.1667, 0.3333, 0.2168], ["Ga", 0.3333, 0.6667, 0.2168], ["Ga", 0.3333, 0.1667, 0.2168], ["Ga", 0.5, 0.5, 0.2168], ["Ga", 0.6667, 0.8333, 0.2168], ["Ga", 0.5, 0.0, 0.2168], ["Ga", 0.6667, 0.3333, 0.2168], ["Ga", 0.8333, 0.6667, 0.2168], ["Ga", 0.8333, 0.1667, 0.2168], ["N", 0.1667, 0.6667, 0.2301], ["N", 0.3333, 1.0, 0.2301], ["N", 0.1667, 0.1667, 0.2301], ["N", 0.3333, 0.5, 0.2301], ["N", 0.5, 0.8333, 0.2301], ["N", 0.5, 0.3333, 0.2301], ["N", 0.6667, 0.6667, 0.2301], ["N", 0.8333, 1.0, 0.2301], ["N", 0.6667, 0.1667, 0.2301], ["N", 0.8333, 0.5, 0.2301], ["N", 0.0, 0.8333, 0.2301], ["N", 1.0, 0.3333, 0.2301], ["H", 0.3333, 1.0, 0.2514], ["H", 0.1667, 0.1667, 0.2514], ["H", 0.3333, 0.5, 0.2514], ["H", 0.5, 0.8333, 0.2514], ["H", 0.6667, 0.6667, 0.2514], ["H", 0.6667, 0.1667, 0.2514], ["H", 0.8333, 0.5, 0.2514], ["H", 0.0, 0.8333, 0.2514], ["H", 1.0, 0.3333, 0.2514], ["Ti", 0.0681, 0.0319, 0.6602], ["N", 0.2165, 0.95, 0.66], ["O", 0.3673, 0.7136, 0.9114], ["O", 0.0702, 0.3018, 0.7582], ["Ti", 0.5521, 0.6145, 0.6641], ["O", 0.8987, 0.9809, 0.7351], ["O", 0.6683, 0.4435, 0.7202], ["O", 0.1771, 0.4554, 0.9146], ["O", 0.9887, 0.8304, 0.9227], ["O", 0.9339, 0.1409, 0.8831], ["O", 0.1206, 0.6379, 0.9237], ["P", 0.8078, 0.3235, 0.6378], ["N", 0.4782, 0.5112, 0.7389], ["N", 0.3812, 0.2037, 0.9627], ["Ti", 0.4424, 0.9076, 0.8921], ["O", 0.2339, 0.3214, 0.9606], ["P", 0.2035, 0.9244, 0.6932], ["N", 0.3317, 0.4924, 0.6668], ["P", 0.3038, 0.3503, 0.6833], ["O", 0.5961, 0.2293, 0.8328], ["O", 0.3418, 0.9427, 0.7046], ["O", 0.64, 0.6368, 0.6983], ["O", 0.0353, 0.4081, 0.8587], ["P", 0.2874, 0.2818, 0.8066], ["O", 0.9378, 0.8664, 0.7805], ["P", 0.5112, 0.1845, 0.9526], ["O", 0.9803, 0.1242, 0.677], ["O", 0.2307, 0.3382, 0.7107], ["O", 0.6855, 0.0444, 0.7535], ["O", 0.6505, 0.303, 0.9681], ["Ti", 0.2636, 0.4024, 0.749], ["O", 0.0893, 0.7686, 0.7015], ["P", 0.5579, 0.9722, 0.774], ["O", 0.128, 0.6108, 0.6686], ["O", 0.5725, 0.3813, 0.8787], ["Ti", 0.8613, 0.0702, 0.7039], ["O", 0.3056, 0.573, 0.7581], ["O", 0.3191, 0.3097, 0.7758], ["O", 0.61, 0.1741, 0.7119], ["Ti", 0.4734, 0.2337, 0.8538], ["O", 0.3358, 0.9913, 0.8226], ["O", 0.8948, 0.612, 0.6684], ["O", 0.3058, 0.6223, 0.623], ["P", 0.9064, 0.8614, 0.9447], ["O", 0.2678, 0.1022, 0.8592], ["O", 0.7009, 0.7818, 0.76], ["Ti", 0.043, 0.3471, 0.8229], ["O", 0.7282, 0.072, 0.8517], ["O", 0.5012, 0.81, 0.7229], ["O", 0.4651, 0.3939, 0.6902], ["Ti", 0.6158, 0.9488, 0.6512], ["O", 0.6879, 0.0057, 0.6865], ["P", 0.2419, 0.6052, 0.9275], ["O", 0.8069, 0.1479, 0.9595], ["O", 0.4876, 0.0824, 0.8729], ["Ti", 0.1472, 0.8156, 0.9288], ["O", 0.185, 0.3581, 0.6221], ["Ti", 0.5145, 0.9938, 0.7199], ["O", 0.8239, 0.7327, 0.9636], ["P", 0.3068, 0.4922, 0.6337], ["O", 0.8786, 0.3464, 0.909], ["O", 0.7042, 0.6286, 0.6442], ["O", 0.9208, 0.4796, 0.962], ["O", 0.4542, 0.5097, 0.6236], ["Ti", 0.7085, 0.9826, 0.94], ["O", 0.5984, 0.0504, 0.8012], ["Ti", 0.7783, 0.3427, 0.7157], ["O", 0.8783, 0.2262, 0.7192], ["O", 0.8547, 0.9302, 0.8478], ["O", 0.0552, 0.042, 0.6228], ["O", 0.6847, 0.3349, 0.6244], ["P", 0.8435, 0.9094, 0.7635], ["O", 0.9188, 0.3212, 0.7987], ["P", 0.3788, 0.3486, 0.9512], ["O", 0.1495, 0.0159, 0.7034], ["O", 0.5406, 0.7646, 0.6617], ["O", 0.266, 0.8531, 0.6161], ["O", 0.2717, 0.6032, 0.9591], ["O", 0.0064, 0.9886, 0.9628], ["O", 0.6781, 0.9107, 0.6202], ["O", 0.4927, 0.0446, 0.9625], ["P", 0.5601, 0.372, 0.9104], ["O", 0.9489, 0.5162, 0.7091], ["P", 0.8652, 0.7137, 0.65], ["O", 0.4945, 0.4795, 0.9663], ["P", 0.5683, 0.4965, 0.7155], ["N", 0.915, 0.8547, 0.6647], ["O", 0.9453, 0.4387, 0.6244], ["O", 0.506, 0.818, 0.7799], ["P", 0.861, 0.068, 0.8552], ["N", 0.4209, 0.3701, 0.9193], ["Ti", 0.9773, 0.9803, 0.8131], ["O", 0.8089, 0.3428, 0.7526], ["O", 0.6064, 0.9808, 0.911], ["P", 0.0246, 0.6206, 0.6858], ["P", 0.3285, 0.9775, 0.6367], ["O", 0.4572, 0.859, 0.8569], ["O", 0.7902, 0.1785, 0.627], ["Ti", 0.7894, 0.3874, 0.9368], ["Ti", 0.8832, 0.2332, 0.7613], ["O", 0.9251, 0.7115, 0.6206], ["O", 0.4676, 0.986, 0.6466], ["N", 0.5675, 0.2334, 0.9218], ["N", 0.179, 0.1131, 0.8104], ["O", 0.4467, 0.986, 0.7567], ["O", 0.2916, 0.9175, 0.9077], ["O", 0.0689, 0.8914, 0.8324], ["O", 0.7081, 0.4891, 0.9219], ["O", 0.8152, 0.9019, 0.9278], ["O", 0.2487, 0.2258, 0.665], ["O", 0.7997, 0.3221, 0.6689], ["Ti", 0.0159, 0.3377, 0.8929], ["Ti", 0.4977, 0.6985, 0.7493], ["O", 0.8643, 0.0277, 0.7851], ["O", 0.2177, 0.3692, 0.8154], ["O", 0.9747, 0.1589, 0.8322], ["O", 0.3705, 0.1164, 0.6213], ["Ti", 0.5381, 0.0311, 0.839], ["P", 0.2199, 0.0175, 0.8321], ["O", 0.4131, 0.3228, 0.8251], ["O", 0.1853, 0.8494, 0.9641], ["O", 0.6147, 0.8517, 0.9649]]}, "structure_after_r2scan": {"lattice_angstrom": [[9.567, 5.524, 0.0], [-9.567, 5.524, 0.0], [0.0, 0.0, 47.921]], "sites_fractional": [["Ga", 0.9936, 0.4928, 0.5866], ["Ga", 0.1651, 0.8266, 0.5857], ["Ga", 0.0191, 0.0079, 0.5852], ["Ga", 0.1716, 0.3388, 0.583], ["Ga", 0.3321, 0.6698, 0.5865], ["Ga", 0.3183, 0.1474, 0.589], ["Ga", 0.5015, 0.5, 0.584], ["Ga", 0.6719, 0.8397, 0.5851], ["Ga", 0.4914, 0.0079, 0.583], ["Ga", 0.6664, 0.3313, 0.5868], ["Ga", 0.8446, 0.6703, 0.5843], ["Ga", 0.8326, 0.164, 0.5865], ["N", 0.1603, 0.6575, 0.5727], ["N", 0.3228, 0.9949, 0.5694], ["N", 0.1737, 0.1768, 0.5702], ["N", 0.339, 0.5076, 0.5706], ["N", 0.5005, 0.8389, 0.5735], ["N", 0.4954, 0.3261, 0.575], ["N", 0.6725, 0.6697, 0.5734], ["N", 0.8448, 0.0046, 0.573], ["N", 0.667, 0.1662, 0.572], ["N", 0.831, 0.4977, 0.5718], ["N", 0.0057, 0.8382, 0.5706], ["N", 0.999, 0.3302, 0.5722], ["Ga", 0.1654, 0.6651, 0.5319], ["Ga", 0.3312, 0.9999, 0.5302], ["Ga", 0.1684, 0.1679, 0.5307], ["Ga", 0.3339, 0.5012, 0.5308], ["Ga", 0.4993, 0.8335, 0.5319], ["Ga", 0.4981, 0.3302, 0.5328], ["Ga", 0.6679, 0.6671, 0.5317], ["Ga", 0.8364, 0.0018, 0.5319], ["Ga", 0.6672, 0.1671, 0.5313], ["Ga", 0.8331, 0.4994, 0.5315], ["Ga", 0.0015, 0.8347, 0.5307], ["Ga", 0.9998, 0.333, 0.5316], ["N", 0.0, 0.5, 0.5179], ["N", 0.1667, 0.8333, 0.5179], ["N", 0.0, 0.0, 0.5179], ["N", 0.1667, 0.3333, 0.5179], ["N", 0.3333, 0.6667, 0.5179], ["N", 0.3333, 0.1667, 0.5179], ["N", 0.5, 0.5, 0.5179], ["N", 0.6667, 0.8333, 0.5179], ["N", 0.5, 0.0, 0.5179], ["N", 0.6667, 0.3333, 0.5179], ["N", 0.8333, 0.6667, 0.5179], ["N", 0.8333, 0.1667, 0.5179], ["Ga", 0.0, 0.5, 0.4771], ["Ga", 0.1667, 0.8333, 0.4771], ["Ga", 0.0, 0.0, 0.4771], ["Ga", 0.1667, 0.3333, 0.4771], ["Ga", 0.3333, 0.6667, 0.4771], ["Ga", 0.3333, 0.1667, 0.4771], ["Ga", 0.5, 0.5, 0.4771], ["Ga", 0.6667, 0.8333, 0.4771], ["Ga", 0.5, 0.0, 0.4771], ["Ga", 0.6667, 0.3333, 0.4771], ["Ga", 0.8333, 0.6667, 0.4771], ["Ga", 0.8333, 0.1667, 0.4771], ["N", 0.1667, 0.6667, 0.4637], ["N", 0.3333, 1.0, 0.4637], ["N", 0.1667, 0.1667, 0.4637], ["N", 0.3333, 0.5, 0.4637], ["N", 0.5, 0.8333, 0.4637], ["N", 0.5, 0.3333, 0.4637], ["N", 0.6667, 0.6667, 0.4637], ["N", 0.8333, 1.0, 0.4637], ["N", 0.6667, 0.1667, 0.4637], ["N", 0.8333, 0.5, 0.4637], ["N", 0.0, 0.8333, 0.4637], ["N", 1.0, 0.3333, 0.4637], ["Ga", 0.1667, 0.6667, 0.4229], ["Ga", 0.3333, 1.0, 0.4229], ["Ga", 0.1667, 0.1667, 0.4229], ["Ga", 0.3333, 0.5, 0.4229], ["Ga", 0.5, 0.8333, 0.4229], ["Ga", 0.5, 0.3333, 0.4229], ["Ga", 0.6667, 0.6667, 0.4229], ["Ga", 0.8333, 1.0, 0.4229], ["Ga", 0.6667, 0.1667, 0.4229], ["Ga", 0.8333, 0.5, 0.4229], ["Ga", 0.0, 0.8333, 0.4229], ["Ga", 1.0, 0.3333, 0.4229], ["N", 0.0, 0.5, 0.4096], ["N", 0.1667, 0.8333, 0.4096], ["N", 0.0, 0.0, 0.4096], ["N", 0.1667, 0.3333, 0.4096], ["N", 0.3333, 0.6667, 0.4096], ["N", 0.3333, 0.1667, 0.4096], ["N", 0.5, 0.5, 0.4096], ["N", 0.6667, 0.8333, 0.4096], ["N", 0.5, 0.0, 0.4096], ["N", 0.6667, 0.3333, 0.4096], ["N", 0.8333, 0.6667, 0.4096], ["N", 0.8333, 0.1667, 0.4096], ["Ga", 0.0, 0.5, 0.3687], ["Ga", 0.1667, 0.8333, 0.3687], ["Ga", 0.0, 0.0, 0.3687], ["Ga", 0.1667, 0.3333, 0.3687], ["Ga", 0.3333, 0.6667, 0.3687], ["Ga", 0.3333, 0.1667, 0.3687], ["Ga", 0.5, 0.5, 0.3687], ["Ga", 0.6667, 0.8333, 0.3687], ["Ga", 0.5, 0.0, 0.3687], ["Ga", 0.6667, 0.3333, 0.3687], ["Ga", 0.8333, 0.6667, 0.3687], ["Ga", 0.8333, 0.1667, 0.3687], ["N", 0.1667, 0.6667, 0.3554], ["N", 0.3333, 1.0, 0.3554], ["N", 0.1667, 0.1667, 0.3554], ["N", 0.3333, 0.5, 0.3554], ["N", 0.5, 0.8333, 0.3554], ["N", 0.5, 0.3333, 0.3554], ["N", 0.6667, 0.6667, 0.3554], ["N", 0.8333, 1.0, 0.3554], ["N", 0.6667, 0.1667, 0.3554], ["N", 0.8333, 0.5, 0.3554], ["N", 0.0, 0.8333, 0.3554], ["N", 1.0, 0.3333, 0.3554], ["H", 0.3333, 1.0, 0.3341], ["H", 0.1667, 0.1667, 0.3341], ["H", 0.3333, 0.5, 0.3341], ["H", 0.5, 0.8333, 0.3341], ["H", 0.6667, 0.6667, 0.3341], ["H", 0.6667, 0.1667, 0.3341], ["H", 0.8333, 0.5, 0.3341], ["H", 0.0, 0.8333, 0.3341], ["H", 1.0, 0.3333, 0.3341], ["Ga", 0.9929, 0.4982, 0.9979], ["Ga", 0.1682, 0.8351, 0.0009], ["Ga", 0.001, 0.9997, 0.0011], ["Ga", 0.1769, 0.3345, 0.9973], ["Ga", 0.3262, 0.6618, 0.997], ["Ga", 0.3354, 0.1667, 0.0013], ["Ga", 0.5018, 0.5013, 0.0037], ["Ga", 0.6595, 0.8335, 0.0008], ["Ga", 0.4991, 0.0021, 0.001], ["Ga", 0.6668, 0.3344, 0.006], ["Ga", 0.8329, 0.6758, 0.9999], ["Ga", 0.8318, 0.1654, 0.9977], ["N", 0.1617, 0.6623, 0.0119], ["N", 0.3336, 0.0014, 0.0145], ["N", 0.1678, 0.1672, 0.0131], ["N", 0.3322, 0.5024, 0.0132], ["N", 0.4881, 0.8298, 0.0131], ["N", 0.4991, 0.3334, 0.0164], ["N", 0.6663, 0.6712, 0.0141], ["N", 0.8326, 0.0001, 0.0129], ["N", 0.6694, 0.1647, 0.0149], ["N", 0.833, 0.5076, 0.0137], ["N", 0.0018, 0.8343, 0.0142], ["N", 0.0043, 0.3334, 0.01], ["Ga", 0.1664, 0.6657, 0.0532], ["Ga", 0.3335, 0.0003, 0.0546], ["Ga", 0.1669, 0.1673, 0.054], ["Ga", 0.3319, 0.5006, 0.0539], ["Ga", 0.4972, 0.8321, 0.0539], ["Ga", 0.4991, 0.333, 0.0559], ["Ga", 0.6674, 0.6678, 0.0546], ["Ga", 0.8332, 0.0005, 0.0537], ["Ga", 0.6673, 0.1649, 0.0549], ["Ga", 0.8349, 0.5027, 0.0544], ["Ga", 0.0004, 0.8334, 0.0544], ["Ga", 0.0009, 0.3331, 0.0525], ["N", 0.0, 0.5, 0.0676], ["N", 0.1667, 0.8333, 0.0676], ["N", 0.0, 0.0, 0.0676], ["N", 0.1667, 0.3333, 0.0676], ["N", 0.3333, 0.6667, 0.0676], ["N", 0.3333, 0.1667, 0.0676], ["N", 0.5, 0.5, 0.0676], ["N", 0.6667, 0.8333, 0.0676], ["N", 0.5, 0.0, 0.0676], ["N", 0.6667, 0.3333, 0.0676], ["N", 0.8333, 0.6667, 0.0676], ["N", 0.8333, 0.1667, 0.0676], ["Ga", 0.0, 0.5, 0.1084], ["Ga", 0.1667, 0.8333, 0.1084], ["Ga", 0.0, 0.0, 0.1084], ["Ga", 0.1667, 0.3333, 0.1084], ["Ga", 0.3333, 0.6667, 0.1084], ["Ga", 0.3333, 0.1667, 0.1084], ["Ga", 0.5, 0.5, 0.1084], ["Ga", 0.6667, 0.8333, 0.1084], ["Ga", 0.5, 0.0, 0.1084], ["Ga", 0.6667, 0.3333, 0.1084], ["Ga", 0.8333, 0.6667, 0.1084], ["Ga", 0.8333, 0.1667, 0.1084], ["N", 0.1667, 0.6667, 0.1218], ["N", 0.3333, 1.0, 0.1218], ["N", 0.1667, 0.1667, 0.1218], ["N", 0.3333, 0.5, 0.1218], ["N", 0.5, 0.8333, 0.1218], ["N", 0.5, 0.3333, 0.1218], ["N", 0.6667, 0.6667, 0.1218], ["N", 0.8333, 1.0, 0.1218], ["N", 0.6667, 0.1667, 0.1218], ["N", 0.8333, 0.5, 0.1218], ["N", 0.0, 0.8333, 0.1218], ["N", 1.0, 0.3333, 0.1218], ["Ga", 0.1667, 0.6667, 0.1626], ["Ga", 0.3333, 1.0, 0.1626], ["Ga", 0.1667, 0.1667, 0.1626], ["Ga", 0.3333, 0.5, 0.1626], ["Ga", 0.5, 0.8333, 0.1626], ["Ga", 0.5, 0.3333, 0.1626], ["Ga", 0.6667, 0.6667, 0.1626], ["Ga", 0.8333, 1.0, 0.1626], ["Ga", 0.6667, 0.1667, 0.1626], ["Ga", 0.8333, 0.5, 0.1626], ["Ga", 0.0, 0.8333, 0.1626], ["Ga", 1.0, 0.3333, 0.1626], ["N", 0.0, 0.5, 0.1759], ["N", 0.1667, 0.8333, 0.1759], ["N", 0.0, 0.0, 0.1759], ["N", 0.1667, 0.3333, 0.1759], ["N", 0.3333, 0.6667, 0.1759], ["N", 0.3333, 0.1667, 0.1759], ["N", 0.5, 0.5, 0.1759], ["N", 0.6667, 0.8333, 0.1759], ["N", 0.5, 0.0, 0.1759], ["N", 0.6667, 0.3333, 0.1759], ["N", 0.8333, 0.6667, 0.1759], ["N", 0.8333, 0.1667, 0.1759], ["Ga", 0.0, 0.5, 0.2168], ["Ga", 0.1667, 0.8333, 0.2168], ["Ga", 0.0, 0.0, 0.2168], ["Ga", 0.1667, 0.3333, 0.2168], ["Ga", 0.3333, 0.6667, 0.2168], ["Ga", 0.3333, 0.1667, 0.2168], ["Ga", 0.5, 0.5, 0.2168], ["Ga", 0.6667, 0.8333, 0.2168], ["Ga", 0.5, 0.0, 0.2168], ["Ga", 0.6667, 0.3333, 0.2168], ["Ga", 0.8333, 0.6667, 0.2168], ["Ga", 0.8333, 0.1667, 0.2168], ["N", 0.1667, 0.6667, 0.2301], ["N", 0.3333, 1.0, 0.2301], ["N", 0.1667, 0.1667, 0.2301], ["N", 0.3333, 0.5, 0.2301], ["N", 0.5, 0.8333, 0.2301], ["N", 0.5, 0.3333, 0.2301], ["N", 0.6667, 0.6667, 0.2301], ["N", 0.8333, 1.0, 0.2301], ["N", 0.6667, 0.1667, 0.2301], ["N", 0.8333, 0.5, 0.2301], ["N", 0.0, 0.8333, 0.2301], ["N", 1.0, 0.3333, 0.2301], ["H", 0.3333, 1.0, 0.2514], ["H", 0.1667, 0.1667, 0.2514], ["H", 0.3333, 0.5, 0.2514], ["H", 0.5, 0.8333, 0.2514], ["H", 0.6667, 0.6667, 0.2514], ["H", 0.6667, 0.1667, 0.2514], ["H", 0.8333, 0.5, 0.2514], ["H", 0.0, 0.8333, 0.2514], ["H", 1.0, 0.3333, 0.2514], ["Ti", 0.1228, 0.0381, 0.6554], ["N", 0.2598, 0.9492, 0.6597], ["O", 0.3759, 0.7206, 0.9112], ["O", 0.1168, 0.3135, 0.7535], ["Ti", 0.5862, 0.5918, 0.6627], ["O", 0.9551, 0.9978, 0.733], ["O", 0.6987, 0.4283, 0.7199], ["O", 0.189, 0.4622, 0.9143], ["O", 0.996, 0.8357, 0.9222], ["O", 0.9752, 0.1512, 0.8828], ["O", 0.1279, 0.6425, 0.9232], ["P", 0.8273, 0.3227, 0.6364], ["N", 0.5248, 0.5254, 0.7348], ["N", 0.3861, 0.2053, 0.9624], ["Ti", 0.4534, 0.9146, 0.8915], ["O", 0.2412, 0.325, 0.9601], ["P", 0.2295, 0.9272, 0.6926], ["N", 0.3561, 0.4793, 0.6663], ["P", 0.3455, 0.3422, 0.681], ["O", 0.632, 0.2374, 0.833], ["O", 0.3595, 0.9577, 0.709], ["O", 0.7028, 0.6329, 0.6948], ["O", 0.051, 0.4108, 0.8579], ["P", 0.3194, 0.2952, 0.8052], ["O", 0.9712, 0.8735, 0.7794], ["P", 0.5164, 0.1854, 0.9525], ["O", 0.0471, 0.1438, 0.67], ["O", 0.2755, 0.3157, 0.7092], ["O", 0.715, 0.0518, 0.754], ["O", 0.6549, 0.3036, 0.9679], ["Ti", 0.3104, 0.4114, 0.7454], ["O", 0.1153, 0.772, 0.7006], ["P", 0.5949, 0.9729, 0.7753], ["O", 0.1645, 0.625, 0.667], ["O", 0.5827, 0.3813, 0.8785], ["Ti", 0.9337, 0.0823, 0.6988], ["O", 0.3488, 0.584, 0.7528], ["O", 0.3605, 0.3287, 0.7747], ["O", 0.6468, 0.1612, 0.7088], ["Ti", 0.4991, 0.2388, 0.8521], ["O", 0.374, 0.0164, 0.822], ["O", 0.9287, 0.6233, 0.6664], ["O", 0.3325, 0.6191, 0.624], ["P", 0.9127, 0.8641, 0.9442], ["O", 0.2917, 0.1153, 0.8581], ["O", 0.7453, 0.8, 0.7546], ["Ti", 0.0733, 0.3576, 0.822], ["O", 0.7641, 0.0835, 0.8543], ["O", 0.536, 0.8299, 0.7203], ["O", 0.5133, 0.4064, 0.6866], ["Ti", 0.6439, 0.9141, 0.6538], ["O", 0.7662, 0.9958, 0.6818], ["P", 0.2504, 0.6119, 0.9271], ["O", 0.8095, 0.1527, 0.9593], ["O", 0.5094, 0.0913, 0.873], ["Ti", 0.1554, 0.8212, 0.9278], ["O", 0.2087, 0.3545, 0.6214], ["Ti", 0.5324, 0.9976, 0.7237], ["O", 0.8301, 0.7342, 0.9629], ["P", 0.3311, 0.4871, 0.6336], ["O", 0.886, 0.3397, 0.908], ["O", 0.7412, 0.6356, 0.6397], ["O", 0.9285, 0.4744, 0.9614], ["O", 0.4777, 0.5045, 0.623], ["Ti", 0.7147, 0.985, 0.9402], ["O", 0.6348, 0.037, 0.8039], ["Ti", 0.8167, 0.3327, 0.7117], ["O", 0.9185, 0.2226, 0.7151], ["O", 0.8863, 0.9396, 0.8467], ["O", 0.1545, 0.0454, 0.6155], ["O", 0.7054, 0.34, 0.6245], ["P", 0.8883, 0.9227, 0.7604], ["O", 0.9612, 0.3265, 0.7951], ["P", 0.3862, 0.3509, 0.9508], ["O", 0.1642, 0.0159, 0.6981], ["O", 0.5647, 0.7364, 0.6659], ["O", 0.2836, 0.8293, 0.6162], ["O", 0.2785, 0.6086, 0.9588], ["O", 0.0102, 0.9911, 0.9626], ["O", 0.7004, 0.8869, 0.6217], ["O", 0.4962, 0.0451, 0.9626], ["P", 0.5687, 0.3702, 0.9102], ["O", 0.9792, 0.5169, 0.7061], ["P", 0.9024, 0.718, 0.6455], ["O", 0.5007, 0.482, 0.9661], ["P", 0.6189, 0.5013, 0.7136], ["N", 0.9598, 0.8704, 0.6556], ["O", 0.9655, 0.441, 0.6239], ["O", 0.5457, 0.8168, 0.778], ["P", 0.8976, 0.0785, 0.8553], ["N", 0.4313, 0.3732, 0.9191], ["Ti", 0.0073, 0.9897, 0.8118], ["O", 0.8536, 0.3425, 0.7487], ["O", 0.6151, 0.9853, 0.9113], ["P", 0.0562, 0.6267, 0.6839], ["P", 0.3653, 0.9506, 0.6372], ["O", 0.4811, 0.8691, 0.8571], ["O", 0.8091, 0.1804, 0.6249], ["Ti", 0.7984, 0.3793, 0.9363], ["Ti", 0.9296, 0.2361, 0.7577], ["O", 0.9595, 0.7018, 0.6168], ["O", 0.4891, 0.9423, 0.6499], ["N", 0.5695, 0.229, 0.9216], ["N", 0.21, 0.1262, 0.8085], ["O", 0.477, 0.9896, 0.7612], ["O", 0.2988, 0.9223, 0.9063], ["O", 0.1033, 0.9042, 0.8302], ["O", 0.7182, 0.4832, 0.9217], ["O", 0.8208, 0.9049, 0.9275], ["O", 0.3121, 0.2249, 0.6615], ["O", 0.8251, 0.3211, 0.6676], ["Ti", 0.032, 0.3427, 0.8921], ["Ti", 0.5382, 0.7103, 0.7454], ["O", 0.9081, 0.0433, 0.7816], ["O", 0.2468, 0.3797, 0.8138], ["O", 0.0033, 0.1675, 0.8311], ["O", 0.4369, 0.0841, 0.618], ["Ti", 0.5811, 0.0464, 0.8407], ["P", 0.2518, 0.0336, 0.8305], ["O", 0.444, 0.3335, 0.8238], ["O", 0.1906, 0.852, 0.9635], ["O", 0.6196, 0.8531, 0.9648]]}, "definitions": "The barrier for holes is the channel's valence edge less the insulator's, and that for electrons is the insulator's conduction edge less the channel's. By our own rule, the glass's valence edge passes over one filled level for every 20 anions, which in oxides usually puts it 0.2 to 0.7 eV under the highest, and with nitrogen can put it further. Its conduction edge passes over up to as many empty levels that are spread over fewer than ten atoms.", "run_times": ["r²SCAN and HSE06 on the channel's crystal (4 atoms): 11 s on 16 vCPUs (Intel Xeon).", "melt, quench and vibrations of the glass with PET-MAD, 6 runs (107 atoms): 1,979 to 2,459 s each on 4 vCPUs (AMD EPYC).", "r²SCAN relaxation of the glass in the DFT code, 6 runs (107 atoms): 301 to 857 s each on 16 vCPUs (Intel Xeon).", "levels of the glass in the DFT code, once with HSE06 and twice with dielectric-dependent PBE0, 6 runs (107 atoms): 351 to 871 s each on 16 vCPUs (Intel Xeon).", "melt and quench of the insulator on the channel with PET-MAD, 10 runs (290 atoms): 789 to 1,749 s each on 16 vCPUs (AMD EPYC, Intel Xeon).", "r²SCAN relaxation of the stack in the DFT code, 10 runs (380 atoms): 482 to 1,601 s each on 16 vCPUs (Intel Xeon)."]}